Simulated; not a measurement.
{"formula": "YWN3", "space_group": "Ama2", "property": "Seebeck coefficient against doping and temperature", "of": {"carriers": "electrons"}, "method": {"name": "Boltzmann equation at a constant relaxation time, on r²SCAN's bands with spin–orbit coupling", "program": "The DFT code and BoltzTraP2 26.3.1", "known_error": "In our only tests with gaps over 1 eV in r²SCAN, on three oxides and TiCoSb, whose gaps reach 2.2 eV, it fell short of all 14 measured coefficients, typically by a third."}, "notes": ["BoltzTraP2 interpolated the bands from 455 k-points that symmetry leaves distinct, and misses further points near the edges by about 1 meV.", "Each mass is that of one parabolic band with as many electrons and the same conductivity or Seebeck coefficient.", "While one sign of carrier conducts, the coefficient depends on how the relaxation time changes with energy, and not on its length. The second set of values has scattering in proportion to the density of states, which in doped crystals missed measurements by more, nearly always falling short, and sometimes had the wrong sign.", "The highest power factor is sought among the dopings of 10¹⁷ to 10²¹ per cm³ that give the coefficient the carriers' own sign, and leave the Fermi level within 0.5 eV of the gap.", "Doping only moves the Fermi level in the static crystal's bands, which is crude at 10²¹ per cm³. Phonon drag and polarons are left out, and whether the crystal can be so doped or so heated isn't calculated.", "The remaining notes are on the crystal's structure and ground state.", "The gap in r²SCAN is typically 20 to 30% too narrow, by our tests."], "caution": "Some of these results are doubtful; see the notes after them.", "values": {"net_doping_per_cm3": [1e+18, 1e+19, 1e+20, 1e+21], "seebeck_coefficient_microvolt_per_K": {"300 K": [-546, -348, -158, -25], "600 K": [-614, -415, -219, -51], "900 K": [-651, -453, -255, -75]}, "seebeck_coefficient_with_scattering_by_density_of_states_microvolt_per_K": {"300 K": [-509, -315, -141, -15], "600 K": [-593, -395, -202, -33], "900 K": [-631, -433, -236, -49]}, "seebeck_coefficient_by_axis_microvolt_per_K": {"a": {"300 K": [-546, -349, -158, -25], "600 K": [-614, -416, -219, -51], "900 K": [-652, -453, -256, -76]}, "b": {"300 K": [-437, -239, -50, -86], "600 K": [-619, -426, -278, -152], "900 K": [-779, -584, -402, -210]}, "c": {"300 K": [-546, -349, -158, -24], "600 K": [-613, -415, -218, -48], "900 K": [-649, -451, -253, -70]}}, "conductivity_over_relaxation_time_1e18_per_ohm_m_s": {"300 K": [0.032, 0.32, 3.0, 23], "600 K": [0.029, 0.29, 2.8, 23], "900 K": [0.027, 0.27, 2.6, 22]}, "conductivity_over_relaxation_time_by_axis_1e18_per_ohm_m_s": {"a": {"300 K": [0.052, 0.52, 5.0, 39], "600 K": [0.048, 0.48, 4.7, 37], "900 K": [0.044, 0.44, 4.3, 36]}, "b": {"300 K": [0.00046, 0.0043, 0.019, 0.47], "600 K": [0.00024, 0.0023, 0.02, 0.57], "900 K": [0.00031, 0.0031, 0.032, 0.74]}, "c": {"300 K": [0.043, 0.43, 4.1, 31], "600 K": [0.039, 0.39, 3.8, 30], "900 K": [0.036, 0.36, 3.5, 28]}}, "undoped_seebeck_coefficient_microvolt_per_K": {"900 K": -233}, "undoped_seebeck_coefficient_with_scattering_by_density_of_states_microvolt_per_K": {"900 K": -857}, "undoped_seebeck_coefficient_by_axis_microvolt_per_K": {"a": {"900 K": 66}, "b": {"900 K": 960}, "c": {"900 K": -1028}}, "undoped_conductivity_over_relaxation_time_1e18_per_ohm_m_s": {"900 K": 0.00025}, "undoped_conductivity_over_relaxation_time_by_axis_1e18_per_ohm_m_s": {"a": {"900 K": 0.00052}, "b": {"900 K": 1.5e-05}, "c": {"900 K": 0.00022}}, "undoped_carriers_of_each_sign_per_cm3": {"900 K": 5800000000000000.0}, "fermi_level_above_the_conduction_band_bottom_eV": {"300 K": [-0.1, -0.04, 0.03, 0.27], "600 K": [-0.25, -0.13, 0.0, 0.26], "900 K": [-0.42, -0.24, -0.05, 0.25]}, "conductivity_mass_in_electron_masses": {"300 K": [0.88, 0.89, 0.92, 1.2], "600 K": [0.97, 0.97, 0.99, 1.2], "900 K": [1.0, 1.0, 1.1, 1.3]}, "seebeck_mass_in_electron_masses": {"300 K": [1.5, 1.5, 1.4, 0.83], "600 K": [1.3, 1.3, 1.2, 0.85], "900 K": [1.1, 1.1, 1.1, 0.86]}, "highest_power_factor_over_relaxation_time_1e10_W_per_m_K2_s": {"300 K": 7.6, "600 K": 14, "900 K": 20}, "doping_at_that_power_factor_per_cm3": {"300 K": 9e+19, "600 K": 2e+20, "900 K": 3e+20}, "seebeck_coefficient_at_that_power_factor_microvolt_per_K": {"300 K": -164, "600 K": -171, "900 K": -175}, "gap_of_these_bands_eV": 1.77}, "structure": {"cell": {"a": 3.746, "b": 14.556, "c": 5.427}, "sites": [["Y", "4b", 0.25, 0.1704, 0], ["W", "4b", 0.25, 0.4117, 0.0486], ["N", "4b", 0.25, 0.0553, 0.6384], ["N", "4b", 0.25, 0.3033, 0.2284], ["N", "4b", 0.25, 0.3827, 0.7273]], "relaxed_in": "r²SCAN", "starting_structure": "a calculated one from the Materials Project"}, "ground_state": {"method": "r²SCAN", "program": "dft", "energy_above_hull_meV_per_atom": 35, "magnetic_order": "none"}, "notes_on_the_results": {"notes": ["The bands have a gap of 1.77 eV, against a gap of 1.77 eV without spin–orbit coupling.", "Within 0.3 eV of their bottom, the conduction bands have minima at the zone-boundary point k = (0, 1, 0) (one valley). Here k is in the reciprocal axes of the conventional cell. Valleys with a barrier of under 15 meV between them count as one.", "The undoped values hang on the gap, and the coefficient above all on the assumption that electrons and holes have the same relaxation time. At 900 K they hold only for a perfect crystal, since a real one's defects can outnumber so few carriers. At 900 K the coefficient can be tens of μV/K off, since the sums count no state over 18 kT from the Fermi level. At 300 and 600 K the gap is too wide for the sums to give them.", "The values without an axis are for grains of all orientations side by side. It can conduct under 5% as well along b as it does at best, so the coefficient there is of little use.", "The remaining notes are on the crystal's structure and ground state.", "The crystal lies 35 meV per atom above another structure of this formula, one from our own calculations in space group Pnma."]}, "run_times": {"this_property": ["r²SCAN+SOC single point with band energies, 3 runs (10 atoms, 80 k-points): from 13 s (bands at 56 k-points) to 34 s (bands at 248 k-points) on 16 vCPUs (AMD EPYC), summing to 74 s.", "BoltzTraP2, band interpolation and Boltzmann transport (10 atoms, 14 bands, 455 irreducible k-points): 6 s on 4 vCPUs (AMD EPYC).", "BoltzTraP2, band interpolation and search for valleys (10 atoms, 14 bands, 455 irreducible k-points): 3 s on 4 vCPUs (AMD EPYC).", "Together these used 20 vCPU-minutes."]}}